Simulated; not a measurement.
{"formula": "AuAlTe2", "space_group": "Cc", "property": "band gap", "method": {"name": "HSE06, without phonons or spin–orbit coupling, but for the values that name the coupling", "program": "dft", "known_error": "In our tests on 150 semiconductors to which it gave 1 to 4 eV, HSE06 missed the measured gap by 0.3 eV on average, and was up to about 1 eV too narrow in ionic ones."}, "notes": ["The change that spin–orbit coupling makes to the gap is from HSE06 made self-consistent with it.", "In our tests on 16 gaps under 4 eV, HSE06 with the coupling was 0.2 eV narrower than measured on average, and it can be 1 eV narrower in an ionic crystal."], "structure": {"cell": {"a": 8.422, "b": 11.79, "c": 6.274, "beta": 129.71}, "sites": [["Au", "4a", 0, 0.2252, 0], ["Al", "4a", 0.0974, 0.243, 0.6879], ["Te", "4a", 0.332, 0.0997, 0.1369], ["Te", "4a", 0.3643, 0.3815, 0.7409]], "relaxed_in": "r²SCAN+rVV10", "starting_structure": "a calculated one from the Alexandria database"}, "values": {"band_gap_eV": 1.5, "gap_type": "direct", "valence_top_at": "Γ", "conduction_bottom_at": "Γ", "least_direct_gap_eV": 1.5, "band_gap_with_spin_orbit_eV": 1.38, "least_direct_gap_with_spin_orbit_eV": 1.38}, "ground_state": {"method": "r²SCAN+rVV10", "program": "dft", "energy_above_hull_meV_per_atom": 44, "band_gap_eV": 1.15, "band_gap_with_spin_orbit_eV": 1.05, "magnetic_order": "none"}, "notes_on_the_results": {"notes": ["The remaining notes are on the crystal's structure and ground state.", "Another structure of this formula, one from OQMD in space group Ibam, lies 37 meV per atom below the crystal."]}, "run_times": {"this_property": ["HSE06 single point with band energies, 2 runs (8 atoms): 11 s (16 k-points, bands at 2 k-points) and 16 s (60 k-points, bands at 1 k-point) on 16 vCPUs (AMD EPYC).", "HSE06+SOC single point with band energies (8 atoms, 16 k-points, bands at 2 k-points): 86 s on 16 vCPUs (AMD EPYC).", "Together these used 30 vCPU-minutes."]}}